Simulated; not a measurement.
{"formula": "SrCaF4", "space_group": "R-3m", "property": "Seebeck coefficient against doping and temperature", "of": {"carriers": "holes"}, "method": {"name": "Boltzmann equation at a constant relaxation time, on r²SCAN's bands with spin–orbit coupling", "program": "The DFT code and BoltzTraP2 26.3.1", "known_error": "In our only tests with gaps over 1 eV in r²SCAN, on three oxides and TiCoSb, whose gaps reach 2.2 eV, it fell short of all 14 measured coefficients, typically by a third."}, "notes": ["BoltzTraP2 interpolated the bands from 129 k-points that symmetry leaves distinct, and misses further points near the edges by about 1 meV.", "Each mass is that of one parabolic band with as many holes and the same conductivity or Seebeck coefficient.", "The values without an axis are for grains of all orientations side by side.", "While one sign of carrier conducts, the coefficient depends on how the relaxation time changes with energy, and not on its length. The second set of values has scattering in proportion to the density of states, which in doped crystals missed measurements by more, nearly always falling short, and sometimes had the wrong sign.", "Doping only moves the Fermi level in the static crystal's bands, which is crude at 10²¹ per cm³. Phonon drag and polarons are left out, and whether the crystal can be so doped or so heated isn't calculated.", "The remaining notes are on the crystal's structure and ground state.", "The gap of a halide in r²SCAN is typically 25 to 35% too narrow, by our tests."], "caution": "Some of these results are doubtful; see the notes after them.", "structure": {"cell": {"a": 3.979, "c": 19.408}, "sites": [["Sr", "3a", 0, 0, 0], ["Ca", "3b", 0, 0, 0.5], ["F", "6c", 0, 0, 0.1292], ["F", "6c", 0, 0, 0.3794]], "relaxed_in": "r²SCAN", "starting_structure": "a calculated one from the Alexandria database"}, "values": {"net_doping_per_cm3": [1e+18, 1e+19, 1e+20, 1e+21], "seebeck_coefficient_microvolt_per_K": {"300 K": [764, 566, 368, 179], "600 K": [843, 645, 447, 250], "900 K": [886, 688, 490, 292]}, "seebeck_coefficient_with_scattering_by_density_of_states_microvolt_per_K": {"300 K": [702, 504, 307, 122], "600 K": [792, 593, 395, 199], "900 K": [849, 651, 452, 256]}, "seebeck_coefficient_by_axis_microvolt_per_K": {"a": {"300 K": [764, 566, 369, 178], "600 K": [842, 643, 445, 249], "900 K": [884, 686, 487, 289]}, "c": {"300 K": [763, 565, 368, 179], "600 K": [846, 648, 450, 254], "900 K": [891, 693, 495, 297]}}, "conductivity_over_relaxation_time_1e18_per_ohm_m_s": {"300 K": [0.008, 0.08, 0.79, 7.2], "600 K": [0.0044, 0.044, 0.43, 4.1], "900 K": [0.0027, 0.027, 0.27, 2.5]}, "conductivity_over_relaxation_time_by_axis_1e18_per_ohm_m_s": {"a": {"300 K": [0.0082, 0.082, 0.81, 7.5], "600 K": [0.0045, 0.045, 0.45, 4.2], "900 K": [0.0027, 0.027, 0.27, 2.6]}, "c": {"300 K": [0.0075, 0.075, 0.74, 6.8], "600 K": [0.0041, 0.041, 0.41, 3.9], "900 K": [0.0026, 0.026, 0.26, 2.5]}}, "fermi_level_below_the_valence_band_top_eV": {"300 K": [-0.17, -0.11, -0.05, 0.02], "600 K": [-0.41, -0.29, -0.17, -0.05], "900 K": [-0.68, -0.5, -0.32, -0.14]}, "conductivity_mass_in_electron_masses": {"300 K": [3.5, 3.5, 3.6, 3.9], "600 K": [6.4, 6.4, 6.5, 6.9], "900 K": [11, 11, 11, 11]}, "seebeck_mass_in_electron_masses": {"300 K": [8.1, 8.1, 8.1, 8.0], "600 K": [7.5, 7.5, 7.5, 7.3], "900 K": [7.0, 7.0, 7.0, 6.9]}, "highest_power_factor_over_relaxation_time_1e10_W_per_m_K2_s": {"300 K": 23, "600 K": 25, "900 K": 22}, "doping_at_that_power_factor_per_cm3": {"300 K": 1e+21, "600 K": 1e+21, "900 K": 1e+21}, "seebeck_coefficient_at_that_power_factor_microvolt_per_K": {"300 K": 179, "600 K": 250, "900 K": 292}, "gap_of_these_bands_eV": 7.62}, "ground_state": {"method": "r²SCAN", "program": "dft", "energy_above_hull_meV_per_atom": 15, "magnetic_order": "none"}, "notes_on_the_results": {"notes": ["The bands have a gap of 7.62 eV, against a gap of 7.62 eV without spin–orbit coupling.", "Within 0.3 eV of their top, the valence bands have maxima at the zone-boundary point k = (0, 0.5, 1) (3 valleys), at a point near k = (0.24, 0, 1.1) (one valley, 0.13 eV lower), at a point near k = (0.32, 0.32, 0.22) (2 valleys, 0.16 eV lower), at Γ (one valley, 0.20 eV lower) and further off at other points. Here k is in the reciprocal axes of the conventional cell. Valleys with a barrier of under 15 meV between them count as one.", "The highest power factor is sought among the dopings of 10¹⁷ to 10²¹ per cm³ that give the coefficient the carriers' own sign, and leave the Fermi level within 0.5 eV of the gap. At 300, 600 and 900 K it is still rising at one of those limits."]}, "run_times": {"this_property": ["r²SCAN+SOC single point with band energies, 2 runs (6 atoms, 108 k-points): 8 s (bands at 58 k-points) and 14 s (bands at 95 k-points) on 16 vCPUs (Intel Xeon).", "r²SCAN+SOC single point with band energies (6 atoms, 108 k-points, bands at 16 k-points): 9 s on 4 vCPUs (Intel Xeon).", "BoltzTraP2, band interpolation and Boltzmann transport (6 atoms, 8 bands, 129 irreducible k-points): 7 s on 4 vCPUs (Intel Xeon).", "BoltzTraP2, band interpolation and search for valleys (6 atoms, 8 bands, 129 irreducible k-points): 3 s on 4 vCPUs (Intel Xeon).", "Together these used 7.1 vCPU-minutes."]}}